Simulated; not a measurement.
{"formula": "Ag2ZnGa6", "space_group": "C2/m", "property": "relaxed structure and formation energy", "method": {"name": "r²SCAN", "program": "dft", "known_error": "On alloys and other crystals with few anions or none in our tests, it missed measured formation enthalpies by 0.05 eV per atom and volumes by 1.5% on average. Its competing phases and elements may have used any of our builds. Put on one zero, their energies agreed within 0.13 meV per atom in nine of ten, but about one magnetic run in fifty ended in another state."}, "notes": ["DFT took every step of the relaxation. No distortion of lower symmetry was looked for, except any that an order of spins or orbitals brings, so the crystal may be unstable against one.", "The hull is built from a list of measured and predicted phases of these elements, in the same method. Most of those were relaxed by a learned potential and then loosely by DFT, which in a few left the potential's cell as it was.", "In our tests the cohesive energies of 22 transition metals missed by 0.4 eV per atom on average, and a compound carries its elements' errors in proportion.", "The states at the Fermi level are averaged over about 0.1 eV.", "A label such as Ga1 counts that element's sites, in the structure's order.", "The formation energy is relative to fcc Ag, hcp Zn and α-Ga.", "Our list of phases has no other structure of this formula, so none was compared."], "caution": "Some of these results are doubtful; see the notes after them.", "values": {"formation_energy_eV_per_atom": 0.079, "energy_above_hull_meV_per_atom": 94, "cohesive_energy_eV_per_atom": 2.62, "band_gap_eV": 0.0, "states_at_fermi_level_per_eV_per_atom": 0.24, "unenhanced_sommerfeld_coefficient_mJ_per_K2_per_mol_of_atoms": 0.57, "density_g_per_cm3": 7.28, "volume_Å3_per_atom": 17.72, "magnetic_order": "none", "dimensions_of_bonding": 3, "is_polar": false, "nearest_neighbours_Å": {"Ga–Ga": 2.7, "Ag–Ga": 2.71, "Zn–Ga": 2.72}, "neighbours": {"Ag": "5 Ga (2 at 2.71, 2 at 2.72 and 1 at 2.87 Å), 2 Zn at 2.85 Å and 2 Ag at 2.87 Å", "Zn": "6 Ga (4 at 2.72 and 2 at 2.91 Å), 4 Ag at 2.85 Å and 2 Zn at 2.87 Å [cuboctahedron]", "Ga1": "7 Ga at 2.70 to 2.89 Å, 2 Ag at 2.72 Å and 1 Zn at 2.91 Å", "Ga2": "8 Ga at 2.70 to 3.03 Å and 2 Ag at 2.71 Å", "Ga3": "2 Zn at 2.72 Å, 7 Ga (2 at 2.73, 3 at 2.87 and 2 at 2.89 Å) and 1 Ag at 2.87 Å"}, "lowest_mixture_of_other_formulas": [{"formula": "Ga", "share_of_atoms": 0.626}, {"formula": "Ag4ZnGa", "space_group": "Pnma", "share_of_atoms": 0.242, "formation_energy_eV_per_atom": -0.036, "structure_is_from": "Alexandria"}, {"formula": "Ag6Zn7", "space_group": "R-3m", "share_of_atoms": 0.131, "formation_energy_eV_per_atom": -0.052, "structure_is_from": "Alexandria"}], "energy_above_that_mixture_meV_per_atom": 94}, "structure": {"cell": {"a": 13.441, "b": 2.866, "c": 8.38, "beta": 98.82}, "sites": [["Ag", "4i", 0.4428, 0, 0.2652], ["Zn", "2a", 0, 0, 0], ["Ga", "4i", 0.1162, 0, 0.3224], ["Ga", "4i", 0.2066, 0, 0.633], ["Ga", "4i", 0.3256, 0, 0.9487]], "relaxed_in": "r²SCAN", "before_relaxation": {"source": "a calculated one from the Alexandria database", "space_group": "C2/m", "cell": {"a": 13.797, "b": 3.167, "c": 7.449, "beta": 95.65}, "sites": [["Ag", "4i", 0.4442, 0, 0.3186], ["Zn", "2a", 0, 0, 0], ["Ga", "4i", 0.1089, 0, 0.3376], ["Ga", "4i", 0.2227, 0, 0.666], ["Ga", "4i", 0.3335, 0, 0.9916]]}}, "notes_on_the_results": {"notes": ["In a separate calculation of its elastic constants at 0 K, a strain lowered the structure's energy, so it came out mechanically unstable. These values are for it undistorted.", "The crystal's relaxation moved far from the starting structure.", "Started from a learned potential's guess instead, DFT relaxes the crystal into another form, which isn't clearly lower.", "No lower state came from starting with parallel spins.", "Its electrons could fill whole bands, but these overlap the next by at least 1.72 eV."]}, "run_times": {"relaxation_and_ground_state": ["The learned potential PET-MAD, first guess at the structure, which DFT may not use (9 atoms): 28 s on 4 vCPUs (AMD EPYC).", "r²SCAN single point, 4 runs (9 atoms): from 11 s (225 k-points, light settings) to 17 s (60 k-points, spin-polarised) on 4 vCPUs (AMD EPYC), summing to 55 s.", "r²SCAN single point, 6 runs (9 atoms): from 8 s (225 k-points, spin-polarised, light settings) to 18 s (648 k-points) on 16 vCPUs (AMD EPYC), summing to 66 s.", "r²SCAN relaxation, 5 runs (9 atoms): from 8 s (108 k-points, 6 steps) to 58 s (648 k-points, 15 steps) on 16 vCPUs (AMD EPYC), summing to 2.0 min.", "r²SCAN single point with band energies (9 atoms, 320 k-points, bands at 389 k-points): 15 s on 16 vCPUs (AMD EPYC).", "Together these used 59 vCPU-minutes."]}}